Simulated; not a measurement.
{"formula": "C8H12FNO4S", "space_group": "P-1", "property": "orbital make-up of the electronic states", "method": {"name": "r²SCAN+rVV10, with Löwdin's projections of the states", "program": "our DFT code", "known_error": "In our tests on 61 crystals, our DFT code and VASP agreed within 0.05 eV on a centre and 1 point on a share nine times in ten, but another choice of orbitals often changes a share by 10 to 60% of itself, and typically moves a centre by 0.1 eV, or by 0.3 for an early metal's d and 0.7 for a metal's p."}, "notes": ["Our DFT code projects the states on free atoms' orbitals, made orthogonal by Löwdin's method, and our own script averages over energy, so counts and shares are approximate.", "A shell's centre is the mean energy of the middle 80% of its filled states, over all its element's atoms, and its marks are the means around their 10% and 90% points. Its count includes its share of the bonds, so a formally empty shell has one too.", "Energies are from the valence-band top, and states are counted down to −12 eV. A shell may have gaps between its marks, so its centre is a mean and needn't be a level. Weight in a distant band can pull a mark far out, and the centre too.", "The shares of the highest filled and the lowest empty state are means over any states that are degenerate with them. Those within 0.3 eV can differ, since a flatter band nearby can outweigh that state.", "The rest of the states lies in shells that aren't named, such as most elements' outer s, or in no orbital, as between the atoms.", "The remaining notes are on the crystal's structure and ground state.", "In a crystal of molecules, the gap in r²SCAN+rVV10 was typically 35 to 45% narrower than by G₀W₀ in our tests."], "caution": "Some of these results are doubtful; see the notes after them.", "values": {"filled_shells": {"C 2p": {"electrons_per_atom": 2.8, "centre_eV": -4.85, "lower_mark_eV": -8.8, "upper_mark_eV": -1.7}, "H 1s": {"electrons_per_atom": 0.6, "centre_eV": -5.43, "lower_mark_eV": -9.2, "upper_mark_eV": -2.4}, "O 2p": {"electrons_per_atom": 4.8, "centre_eV": -3.64, "lower_mark_eV": -7.3, "upper_mark_eV": -1.0}, "N 2p": {"electrons_per_atom": 3.3, "centre_eV": -4.73, "lower_mark_eV": -10.5, "upper_mark_eV": -0.1}, "S 3p": {"electrons_per_atom": 1.4, "centre_eV": -7.53, "lower_mark_eV": -10.2, "upper_mark_eV": -4.0}, "F 2p": {"electrons_per_atom": 5.3, "centre_eV": -6.39, "lower_mark_eV": -9.9, "upper_mark_eV": -4.0}}, "shares_within_0.3_eV_of_the_valence_band_top_percent": {"N 2p": 41, "C 2p": 32, "O 2p": 14, "H 1s": 10, "the rest": 2}, "shares_within_0.3_eV_of_the_conduction_band_bottom_percent": {"C 2p": 70, "O 2p": 12, "N 2p": 8, "H 1s": 3, "S 3p": 1, "F 2p": 1, "the rest": 6}, "shares_of_the_highest_filled_state_percent": {"N 2p": 43, "C 2p": 32, "O 2p": 14, "H 1s": 9, "the rest": 2}, "shares_of_the_lowest_empty_state_percent": {"C 2p": 68, "O 2p": 11, "N 2p": 10, "H 1s": 4, "the rest": 6}}, "structure": {"cell": {"a": 6.917, "b": 7.479, "c": 9.624, "alpha": 80.61, "beta": 81.14, "gamma": 78.35}, "sites": [["C", "2i", 0.0313, 0.357, 0.3031], ["C", "2i", 0.0505, 0.6147, 0.1129], ["C", "2i", 0.0532, 0.2218, 0.9711], ["C", "2i", 0.2499, 0.167, 0.9543], ["C", "2i", 0.2631, 0.4015, 0.7342], ["C", "2i", 0.3039, 0.2547, 0.6318], ["C", "2i", 0.3803, 0.2631, 0.8424], ["C", "2i", 0.4663, 0.1414, 0.7213], ["H", "2i", 0.0411, 0.8485, 0.9466], ["H", "2i", 0.0541, 0.3871, 0.4061], ["H", "2i", 0.0685, 0.7422, 0.6806], ["H", "2i", 0.1726, 0.2984, 0.2475], ["H", "2i", 0.1814, 0.1797, 0.6432], ["H", "2i", 0.3189, 0.0501, 1.0236], ["H", "2i", 0.3497, 0.2987, 0.5201], ["H", "2i", 0.3394, 0.5164, 0.6922], ["H", "2i", 0.3577, 0.674, 0.9188], ["H", "2i", 0.4736, -0.0077, 0.7484], ["H", "2i", 0.4287, 0.3745, 0.1495], ["H", "2i", 0.4901, 0.3135, 0.8891], ["O", "2i", 0.1485, 0.9208, 0.259], ["O", "2i", 0.2331, 0.5617, 0.0808], ["O", "2i", 0.2883, 0.636, 0.408], ["O", "2i", 0.4501, 0.716, 0.8384], ["N", "2i", 0.058, 0.4767, 0.7817], ["S", "2i", 0.2924, 0.8233, 0.3491], ["F", "2i", 0.2605, 0.9345, 0.481]], "relaxed_in": "r²SCAN+rVV10", "starting_structure": "a measured one from the Crystallography Open Database"}, "ground_state": {"method": "r²SCAN+rVV10", "program": "our DFT code", "energy_above_hull_meV_per_atom": 254, "magnetic_order": "none"}, "notes_on_the_results": {"notes": ["What a shell has below the lowest energy that is counted, as in the 2s bands of N, O and F, is left out, so its count can be short. That limit may run through a band here, so the marks and centres of N 2p and S 3p may depend on it.", "The remaining notes are on the crystal's structure and ground state.", "Its volume ends 11% smaller and its cell's c ends 7% shorter than in the measured structure from which it began. The calculation leaves out thermal and zero-point expansion."]}, "run_times": {"this_property": ["Our DFT code, r²SCAN+rVV10 single point with density of states (54 atoms, 48 k-points, 432-point k-mesh for the density of states): 91 s on 16 vCPUs (AMD EPYC)."]}}